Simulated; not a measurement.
{"formula": "Li4OsH6", "space_group": "R-3c", "property": "electric field gradients and quadrupole couplings", "method": {"name": "r²SCAN", "program": "dft", "known_error": "These runs use's own PAW data, which differ from the ground state's."}, "notes": ["The gradients are for atoms at rest. Vzz is the tensor's principal value of largest size. A coupling is the size of eQVzz/h, for the isotope's tabulated quadrupole moment Q (Stone, IAEA, INDC(NDS)-0833, 2021). A site's number counts its element's sites in the structure's order.", "Spin–orbit coupling is left out, which can move the gradients at and beside Os. In our tests it moved some heavy elements' by next to nothing, and Bi's in Bi₂Se₃ by over half.", "We haven't compared a gradient at Os with measurement, so the known error doesn't cover it.", "Our tests had no ²H.", "The remaining notes are on the crystal's structure and ground state.", "The gap in r²SCAN is typically 20 to 30% too narrow, by our tests.", "With spin–orbit coupling a gap in r²SCAN is usually too narrow, so it needn't be nearer the real one than the gap without."], "values": {"sites": {"Li1": {"Vzz_1e21_V_per_m2": -0.34, "asymmetry": 0.0, "isotope": "7Li", "quadrupole_coupling_size_MHz": 0.33, "highest_NQR_line_MHz": 0.165}, "Li2": {"Vzz_1e21_V_per_m2": -0.29, "asymmetry": 0.15, "isotope": "7Li", "quadrupole_coupling_size_MHz": 0.282, "highest_NQR_line_MHz": 0.142}, "Os": {"Vzz_1e21_V_per_m2": 2.78, "asymmetry": 0.0, "Vzz_axis": "along c", "isotope": "189Os", "quadrupole_coupling_size_MHz": 57.9, "highest_NQR_line_MHz": 29.0}, "H": {"Vzz_1e21_V_per_m2": 1.05, "asymmetry": 0.06, "isotope": "2H", "quadrupole_coupling_size_MHz": 0.073, "highest_NQR_line_MHz": 0.055}}}, "structure": {"cell": {"a": 8.201, "c": 10.082}, "sites": [["Li", "6a", 0, 0, 0.25], ["Li", "18e", 0.4022, 0, 0.25], ["Os", "6b", 0, 0, 0], ["H", "36f", 0.0461, 0.1892, 0.4015]], "relaxed_in": "r²SCAN", "starting_structure": "a calculated one from the Materials Project"}, "ground_state": {"method": "r²SCAN", "program": "dft", "energy_above_hull_meV_per_atom": 0, "magnetic_order": "none"}, "notes_on_the_results": {"notes": ["By Löwdin's projections in the DFT code, Os's d orbitals hold 7.65 electrons, and dxy + dx²−y² − (dxz + dyz)/2 − dz² is +0.02, with z along the axis of Vzz. These counts move charge from anions to cations, so they compare only between sites with like neighbours, and to about 0.03 electron. A positive imbalance makes Vzz more positive, but uneven p orbitals, which aren't counted, often outweigh it."]}, "run_times": {"this_property": ["r²SCAN single point with electric field gradients (22 atoms, 256 k-points): 31 s on 4 vCPUs (Intel Xeon).", "r²SCAN single point (22 atoms, 256 k-points): 11 s on 4 vCPUs (AMD EPYC).", "Together these used 2.8 vCPU-minutes."]}}